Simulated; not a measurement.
{"formula": "Ba3As14", "space_group": "P2_1/c", "property": "point defect", "of": {"defect": "Ba vacancy", "site": ["Ba", "4e", 0.1816, 0.1565, 0.3742]}, "method": {"name": "r²SCAN+rVV10 supercell at one k-point, searched from several starting structures in PBEsol, corrected for its size, and set against HSE06's band edges", "program": "VASP 6.6.1, with our DFT code for the band edges and the permittivity, and pydefect 0.10.1 for the correction"}, "notes": ["Charges from +2 to −2 were calculated, in a supercell of 68 atoms whose images lie 12.2 Å apart. There, at one mean-value k-point, away from Γ, VASP relaxed 13 defect structures with PBEsol, and then, with r²SCAN+rVV10, the best at each charge that the defect held. A relaxation stops, often at its first step in the second functional, once it is predicted to gain under 4 meV more in the first or 8 meV in the second, and that gain is counted. One that runs out of steps may have up to 50 meV left. The size correction (after Kumagai and Oba) uses a static permittivity of 13.7 to 18.0 by axis. Of two sites it is on the one that is lowest at a charge of 0, by 0.57 eV in PBEsol. Its other charges were started only there, and on another site its levels may differ.", "Two or more of the vacancy's holes can bond the anions around it in many ways, and the search began from few of those. In our tests on cations' vacancies a wider one lowered some states by over 1 eV, and changed the stable charges of 25 of 38, mostly by adding a positive one low in the gap. So at the charges that hold that many holes the energy may be too high, and a stable charge or a level may be missing or wrong.", "Only the nearest neighbours are listed, so longer bonds may be left out.", "The remaining notes are on the crystal's structure and ground state.", "The gap in r²SCAN+rVV10 is typically 20 to 30% too narrow, by our tests."], "caution": "Some of these results are doubtful; see the notes after them.", "values": {"host_band_gap_eV": 1.76, "stable_charges": [2, 0, -2], "further_charges_may_be_stable": true, "transition_levels": [{"charges": "+2/0", "above_valence_band_eV": 0.28, "below_conduction_band_eV": 1.48}, {"charges": "0/-2", "above_valence_band_eV": 0.72, "below_conduction_band_eV": 1.04}], "formation_energy_with_fermi_level_at_valence_band_top_eV": {"+2": 1.24, "+1": 1.89, "0": 1.79, "-2": 3.24}, "formation_energy_with_fermi_level_in_mid_gap_eV": 1.48, "growth_for_these_energies": {"favours_the_defect": "most", "chemical_potentials_from_elements_at_0_K_eV": {"Ba": -3.24}, "in_equilibrium_with": ["elemental As"]}, "opposite_growth": {"chemical_potentials_from_elements_at_0_K_eV": {"Ba": -3.07}, "in_equilibrium_with": ["solid BaAs₃ from the Materials Project"], "adds_to_formation_energy_eV": 0.17}, "capture_of_a_carrier": {"charge_before": 2, "captures": "electron", "zero_phonon_line_eV": 1.11, "relaxation_energy_eV": 0.27, "mean_phonon_energy_meV": 16, "huang_rhys_factor": 16.5, "classical_barrier_to_nonradiative_capture_eV": 0.67, "emission_peak_if_radiative_eV": 0.84, "emission_width_at_300_K_eV": 0.28}}, "structure": {"cell": {"a": 6.866, "b": 13.671, "c": 12.18, "beta": 124.09}, "sites": [["Ba", "2a", 0, 0, 0], ["Ba", "4e", 0.1816, 0.1565, 0.3742], ["As", "4e", 0.0409, 0.1437, 0.639], ["As", "4e", 0.2587, 0.2213, 0.1322], ["As", "4e", 0.2932, 0.5031, 0.1855], ["As", "4e", 0.3155, 0.079, 0.8724], ["As", "4e", 0.3438, 0.7183, 0.7202], ["As", "4e", 0.3539, 0.686, 0.5265], ["As", "4e", 0.3899, 0.5595, 0.8238]], "relaxed_in": "r²SCAN+rVV10", "starting_structure": "a measured one from the Crystallography Open Database"}, "ground_state": {"method": "r²SCAN+rVV10", "program": "our DFT code", "energy_above_hull_meV_per_atom": 0, "magnetic_order": "none"}, "notes_on_the_results": {"notes": ["Aligned by the mean electrostatic potential, HSE06's valence-band top lies 0.18 eV below r²SCAN+rVV10's, and its conduction-band bottom 0.20 eV above r²SCAN+rVV10's, whose gap is 1.38 eV with the supercell's settings. Unless it is said below, a deep level stays put while those edges move, so its depth changes by that edge's shift.", "The level (+2/0) takes more than one electron at once (negative U), and there the charge +1 lies 0.38 eV higher. The level (0/−2) is where those two charges cross, but the charge −1 may be stable between them, since its hole might trap itself in so polar a crystal, and no distortion that would trap it was calculated. The charge of 0 may not be stable at all, since the state at a charge of −1 may lie lower.", "At a charge of 0, its 11 nearest As (at first 3.33 to 4.06 Å away) move by up to 0.1 Å outwards and 0.5 Å inwards, and two As have formed a bond of 2.48 Å. At a charge of +2, one As atom nearby moves 1.1 Å, and then has 3 As at 2.48 to 2.59 Å, while 8 other As atoms move 0.6 to 1.0 Å, and 4 atoms have between them formed 2 As–As bonds of 2.49 to 2.59 Å. At a charge of −2, its 11 nearest As (at first 3.33 to 4.06 Å away) move by up to 0.1 Å outwards and 0.1 Å inwards.", "At a charge of +2 the defect can capture an electron from the conduction-band bottom, which frees 1.11 eV. The atoms then move, by 4.5 amu^½ Å in mass-weighted distance, and give 0.27 eV to phonons, so the emission peaks at 0.84 eV. Of that relaxation, 0.05 eV is the correction for the cell's size, mostly for the ions' polarisation beyond it. The motion and its forces are only those within the cell. By the forces that set off that motion, the phonons' mean energy is 16 meV, and so the Huang–Rhys factor is 16. That makes the band 0.15 eV wide at half its height in the cold, and 0.28 eV at 300 K. The two states' parabolas cross 0.67 eV up, which is the classical barrier to capture without light. Any error in HSE06's gap passes into these energies. This capture is at the level (+2/+1), 0.65 eV above the valence-band top and 1.11 eV below the conduction-band bottom. That isn't among the levels above, since the state at a charge of +1 misses being stable by 0.38 eV where it comes nearest. In that state, with one unpaired electron and 60% of the atoms' spin on four As, one As atom nearby moves 1.0 Å, and then has 3 As at 2.48 to 2.58 Å, while 9 other As atoms move 0.5 to 0.8 Å, and 4 atoms have between them formed 2 As–As bonds of 2.58 to 2.65 Å. Stiff modes rule the phonons' mean energy, so the Huang–Rhys factor is a lower bound. In our tests in GaN, this method's emission peaks were 0.15 to 0.9 eV too low.", "That near the valence-band top, and at so high a charge, (+2/0) may not lie in the gap at all, given the error of the correction for the cell's size.", "These further numbers aren't settled. A state at a charge of −1 isn't counted, since a carrier might trap itself more deeply. If it is counted, then by r²SCAN+rVV10's own states, at +2, +1, 0, −1 and −2, the metastable (−1/−2) lies 0.55 eV above the valence-band top.", "With the Fermi level less than 0.14 eV below the conduction-band bottom its energy is below zero, so it would form until it had pushed the Fermi level back."], "on_the_method": {"known_error": "This sort of defect wasn't checked systematically, but donors' levels deeper than 0.1 eV were 0.4 eV from measured ones on average, and anion vacancies' 0.6 eV; formation energies were 0.5 eV off for Schottky and Frenkel pairs, nearly all in halides, and a like calculation of neutral oxygen vacancies was 0.8 eV off."}}, "run_times": {"this_property": ["Our DFT code, r²SCAN single point (34 atoms, 12 k-points): 34 s on 4 vCPUs (AMD EPYC).", "Our DFT code, r²SCAN single point (34 atoms, 54 k-points): 30 s on 16 vCPUs (AMD EPYC).", "Our DFT code, r²SCAN single point with band energies, 3 runs (34 atoms, 12 k-points): from 56 s (bands at 49 k-points) to 66 s (bands at 55 k-points) on 16 vCPUs (AMD EPYC), summing to 3.1 min.", "Our DFT code, HSE06 single point with band energies (34 atoms, 6 k-points, bands at 6 k-points): 6.6 min on 32 vCPUs (AMD EPYC).", "Our DFT code, r²SCAN single point with band energies (34 atoms, 24 k-points, bands at 4 k-points): 23 s on 16 vCPUs (AMD EPYC).", "Our DFT code, r²SCAN DFPT Γ-point phonons, permittivity and Born charges with their ground state (34 atoms, 36 k-points, 60-point k-mesh for the density and further k-points of its own for the field's response): 13 min on 16 vCPUs (AMD EPYC).", "pydefect, finite-size charge corrections, 17 runs: 2 to 3 s each on 4 vCPUs (AMD EPYC), summing to 43 s.", "Its runs, timed or not, include those on the perfect crystal, and any on an element, but not those behind its hull of competing phases."]}}